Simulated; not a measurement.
{"property": "adsorption energy beyond DFT", "adsorbate": "AlCl3", "adsorbate_name": "aluminium trichloride", "adsorbate_formula": "AlCl3", "surface": "bare Mo(110)", "series": ["Adsorption of the methylaluminium chlorides on bare Mo(110), changing the number of Cl", "Adsorption of compounds of Al on bare Mo(110), changing the ligands", "Adsorption of the compounds MCl3 on bare Mo(110), changing the central atom M", "Adsorption of AlCl3 on the close-packed faces of bare metals, changing the metal", "Adsorption of AlCl3 on the metals, nitrides and oxides that meet in selective deposition, changing the surface"], "definition": "The energy of the slab with one adsorbate, less those of the relaxed clean slab and the free adsorbate, so that a negative one means binding. It has no zero-point, thermal or spin–orbit term.", "slab": "The slab was cut from the bulk crystal, with 4 atomic layers. The lowest 2 are held at the bulk's places. Its cell has 64 Mo, and one adsorbate on one side, which is 0.89 per nm².", "structures": "A value beyond DFT is from single points on r²SCAN+rVV10's lattice and structures, and not at its own minimum. The structure with the adsorbate is the lowest found in which it stays whole, from poses that learned potentials proposed. Its Al is bonded to 2 Mo of the surface; 1 of its Cl is bonded to 1 Mo of the surface; 1 of its Cl is bonded to 2 Mo of the surface.", "methods": {"RPA": "Exact exchange and the RPA's correlation on PBEsol's orbitals, with PAW, cutoffs of 570 eV for the orbitals and 200 eV for the response, and the DFT code's own corrections for that cutoff and for the mesh. It takes the whole slab, without spin, in a cell 24 Å high, with a shifted 2×2 mesh, and the free adsorbate in a box. The slab has Fermi–Dirac smearing of 0.1 eV.", "the functionals": "Plane-wave PAW DFT, with a dipole correction and Gaussian smearing of 0.2 eV, extrapolated to none. r²SCAN+rVV10 relaxed the slabs at a cutoff of 570 eV with a Γ-centred 3×3 mesh. rev-vdW-DF2 and vdW-DF2 each relaxed the lowest structure and its references again, with no search of its own (so a looser form may be lower in it) and with the slab scaled to its own lattice, at 510 eV (570 for vdW-DF2). The free adsorbate is in a box, at Γ with 0.01 eV of smearing. The DFT code's cutoffs are the middle of a smooth edge, and its single points have its search for lower electronic states. The slab's runs have no spin."}, "known_errors": {"beyond DFT": "This sort of face and adsorbate is unchecked against measurements. Against 16 measured energies of NH₃ and small organic molecules on Cu, Ag, Au and Pt, RPA erred by 0.12 eV (18%) on average, and missed our marks for changes between like cases; r²SCAN+rVV10 erred by 0.22 eV (31%) in the same cases. In tests of convergence alone, a finer mesh or a higher response cutoff moved the RPA by 0.01 eV (1%) on average.", "the functionals": "Against 16 measured energies of NH₃ and small organic molecules on Cu, Ag, Au and Pt, r²SCAN+rVV10 failed our check. It missed them by 0.22 eV on average (31% of their mean), always binding too strongly, and changes between like cases by 0.22 eV (42%). The other methods' errors in the energies were 11% in rev-vdW-DF2, 34% in vdW-DF2 and 55% in RPBE (4 cases). None of those adsorbates had Al or Cl. Against the RPA on its own structures, on Cu, Ru, Mo and TiN, r²SCAN+rVV10 bound molecules more strongly by 0.42 eV on average (44%, in 38 cases), and atoms and radicals by 0.45 eV (12%, in 17). rev-vdW-DF2 did so by 21% and 13%. In 70 random cases, two searches that were at least as thorough as this one differed by over 0.05 eV in five (by up to 1.2 eV, or about 50%), and in a sixth only one of them found a minimum with the molecule whole. So a lower structure is missed in a few per cent or more. In 25 cases, 1.3 to 2 times the area moved the energy by 0.02 eV on average (1%), and 0.19 at most. On ten metallic faces two more held layers moved CO's and O's energies by 0.06 eV on average (2%), and by 0.13 at most."}, "notes": ["The energies count from a single molecule, but its vapour can be largely dimers or larger clusters, from which it would bind less strongly.", "In r²SCAN+rVV10 the search also met a lower product of a reaction, so the whole adsorbate is at best metastable."], "adsorption_energy_eV": {"RPA": -2.24, "r²SCAN+rVV10": -2.75, "rev-vdW-DF2": -2.54, "vdW-DF2": -1.75}, "agreement": "All the methods agree on the sign.", "structure": {"about": "In Å, from the slab's nearest atom, with z along the outward normal.", "cell_ang": [[10.891, 0.0, 0.0], [-3.63, 10.268, 0.0], [0.0, 0.0, 28.0]], "adsorbate": ["Al 1.95 -0.29 2.24", "Cl 2.13 -2.69 2.16", "Cl -0.30 -0.05 2.54", "Cl 2.84 0.22 4.07"], "nearest_atoms_of_the_slab": ["Mo 0.00 0.00 0.00", "Mo 0.88 -2.55 -0.10", "Mo 2.75 0.06 -0.21", "Mo 3.63 -2.60 -0.04", "Mo 1.81 -5.16 -0.14", "Mo -2.75 0.00 -0.13", "Mo 1.81 2.58 -0.11", "Mo -0.90 2.57 -0.13", "Mo -1.82 -2.58 -0.13", "Mo 4.54 -5.14 -0.12"]}, "run_times": ["the RPA on PBEsol's orbitals, in the DFT code (68 atoms): 225 s on one H200.", "the RPA on PBEsol's orbitals, in the DFT code (64 atoms): 235 s on one H100.", "the RPA on PBEsol's orbitals, for the free adsorbate, in the DFT code (4 atoms): 21 s on one H100."]}